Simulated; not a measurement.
{"formula": "Tl2CuMnCl6", "space_group": "I4/m", "property": "magnetic ground state among collinear orders", "method": {"name": "r²SCAN+U (U = 1.7 eV on Mn)", "program": "dft", "known_error": "On oxides and halides with a U in our tests, it told rightly whether a magnet has a net moment or is an antiferromagnet in 158 of 184, missed measured ordered moments by 0.3 μB on average, and gave an order to 10 of 11 that really have none. Its competing phases and elements may have used any of our builds. Put on one zero, their energies agreed within 0.13 meV per atom in nine of ten, but about one magnetic run in fifty ended in another state."}, "notes": ["The moments are spins alone, and a site's is that within a sphere whose radius is about 0.4 of its atom's shortest bond.", "A label such as Cl2 counts that element's sites, in the structure's order.", "The values with spin–orbit coupling rest on a further run, with no atom moved and the spins started along c. All the others leave it out.", "r²SCAN binds monovalent Cu in halides too weakly against divalent Cu and the metal, by 0.3 to 0.5 eV for each Cu atom in our tests against measurement. So it makes the real CuCl, CuBr and CuI unstable, and halides with less Cu too stable."], "caution": "Some of these results are doubtful; see the notes after them.", "structure": {"cell": {"a": 6.768, "c": 10.655}, "sites": [["Tl", "4d", 0, 0.5, 0.25], ["Cu", "2a", 0, 0, 0], ["Mn", "2b", 0, 0, 0.5], ["Cl", "4e", 0, 0, 0.2719], ["Cl", "8h", 0.1952, 0.2792, 0]], "relaxed_in": "r²SCAN+U (U = 1.7 eV on Mn)", "starting_structure": "a calculated one from the Alexandria database"}, "values": {"magnetic_order": "ferrimagnetic", "kind_of_order_is_decided_in_this_method": true, "net_moment_μB_per_formula_unit": 4.0, "magnetisation_T": 0.19, "site_moments_μB": {"Cu": -0.5, "Mn": 4.33, "Cl2": -0.05}, "with_spin_orbit": {"sizes_of_spin_moments_μB": {"Cu": 0.5, "Mn": 4.33}, "net_spin_moment_μB_per_formula_unit": 4.0}, "without_it_on_the_same_k_points": {"sizes_of_spin_moments_μB": {"Cu": 0.5, "Mn": 4.33}, "net_spin_moment_μB_per_formula_unit": 4.0}, "list_of_orders": [{"order": "parallel spins on Mn with Cu opposed", "energy_meV_per_magnetic_atom": 0}, {"order": "spins opposed in none of the Mn–Mn pairs at 6.77 Å and half at 7.16 Å", "energy_meV_per_magnetic_atom": 2.3}, {"order": "spins opposed in none of the Mn–Mn pairs at 6.77 Å and all at 7.16 Å", "energy_meV_per_magnetic_atom": 4.4}, {"order": "spins opposed in half of the Mn–Mn pairs at 6.77 Å and half at 7.16 Å", "energy_meV_per_magnetic_atom": 128}, {"order": "spins opposed in all of the Mn–Mn pairs at 6.77 Å and half at 7.16 Å", "energy_meV_per_magnetic_atom": 149}]}, "ground_state": {"method": "r²SCAN+U", "program": "dft", "energy_above_hull_meV_per_atom": 11}, "notes_on_the_results": {"notes": ["By their coarse meshes of k-points, the list's energies can be several meV off.", "The crystal's relaxation began in space group C2/m with 10 atoms in the primitive cell, and ended within 0.03 Å of the higher symmetry of space group I4/m.", "The pairs that Cl bridges at over 140° are Cu–Cl–Mn at 4.79 Å (161°) and 5.33 Å (180°), all opposed.", "This is the lowest state found from 20 collinear starts. The list's distances and energies, per Mn, are from rougher runs with fewer k-points, on one structure close to the final one. With the two compared states relaxed and with the full k-points, the best other state whose large spins aren't parallel lies 2.1 meV per Mn higher. The gap depends on the magnetic order: on the k-points of the final runs in r²SCAN+U, an order with opposed spins at +2.1 meV per Mn has a gap about 0.3 eV wider than the given order's.", "Parallel spins gain 82 meV per Mn by a distortion that changes the crystal's symmetry, to which an opposed order led, and the comparison allows for that.", "The electrons with a U may settle in several states, and this is the lowest that a search found in this cell.", "The crystal has moments on Cu, which has no U, and in our tests on such compounds the gap in r²SCAN+U was typically a third of HSE06's."]}}